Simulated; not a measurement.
{"formula": "Ti5TaAl2", "space_group": "Pbam", "property": "magnetic ground state among collinear orders", "method": {"name": "r²SCAN", "program": "dft", "known_error": "On metals with no moment on V to Ni or in an f shell in our tests, it told rightly whether a magnet has a net moment or is an antiferromagnet in 4 of 7, gave moments to 7 of 18 that have no magnetic order, and made weak magnets' moments several times too large. Its competing phases and elements may have used any of our builds. Put on one zero, their energies agreed within 0.13 meV per atom in nine of ten, but about one magnetic run in fifty ended in another state."}, "notes": ["The moments are spins alone, and a site's is that within a sphere whose radius is about 0.4 of its atom's shortest bond.", "A label such as Ti1 counts that element's sites, in the structure's order.", "The values with spin–orbit coupling rest on a further run, with no atom moved and the spins started along c. All the others leave it out."], "caution": "Some of these results are doubtful; see the notes after them.", "structure": {"cell": {"a": 5.733, "b": 11.464, "c": 4.052}, "sites": [["Ti", "2a", 0, 0, 0], ["Ti", "4g", 0.0071, 0.2494, 0], ["Ti", "4h", 0.2438, 0.6249, 0.5], ["Ta", "2c", 0, 0.5, 0], ["Al", "4h", 0.2446, 0.8748, 0.5]], "relaxed_in": "r²SCAN", "starting_structure": "a calculated one from the Alexandria database"}, "values": {"magnetic_order": "antiferromagnetic", "kind_of_order_is_decided_in_this_method": false, "net_moment_μB_per_formula_unit": 0.0, "site_moments_μB": {"Ti1": [0.15, -0.15], "Ti2": [0.37, -0.37], "Ta": [0.03, -0.03]}, "with_spin_orbit": {"sizes_of_spin_moments_μB": {"Ti": {"from": 0.0, "to": 0.39}}}, "without_it_on_the_same_k_points": {"sizes_of_spin_moments_μB": {"Ti": {"from": 0.0, "to": 0.39}}}, "list_of_orders": [{"order": "spins opposed in all of the Ti2–Ti2 pairs at 2.86 Å (0.3 μB on only 2/3 of the Ti)", "energy_meV_per_magnetic_atom": -1.1}, {"order": "no moments", "energy_meV_per_magnetic_atom": 0}]}, "ground_state": {"method": "r²SCAN", "program": "dft", "energy_above_hull_meV_per_atom": 39}, "notes_on_the_results": {"notes": ["By their coarse meshes of k-points, the list's energies can be several meV off.", "The magnetic order is undecided, since the lowest states are too close to rank with confidence. The values are for one of them. Spins are opposed in all of the Ti2–Ti2 pairs at 2.87 Å and in all at 4.05 Å. Only some starts reach its moments, and DFT often gives such a metal moments that the real one lacks, so this one's may not be real.", "This is the lowest state found from 12 collinear starts. The list's distances and energies, per magnetic atom, are from rougher runs with fewer k-points, on the structure relaxed from parallel spins. The order that ends lowest has all of Ti1–Ti2 at 2.85 Å and all of Ti2–Ti2 at 2.86 Å opposed. With the two compared states relaxed and with the full k-points, this state lies 1.7 meV per magnetic atom below the state without moments. The atoms that count as magnetic here are 2/5 of the Ti."]}}